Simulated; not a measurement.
{"formula": "Ag3PO4", "space_group": "Pmn2_1", "property": "spontaneous polarisation and its reversal", "method": {"name": "r²SCAN, by the Berry phase along a path from a relaxed non-polar structure, at 0 K", "program": "The DFT code, with our own scripts for that structure, the path, the branch and the barrier", "known_error": "In our tests on 22 ferroelectric phases, the polarisation at 0 K was typically 28% from the one measured at finite temperature and usually too high, by half or more in all five with barriers under 5 meV per atom. At worst it was 6.6 times the measured one in SrBi₂Ta₂O₉ and 3.5 times in Sn₂P₂S₆, or 1.9 and 2.3 times other published values, which we took up only after seeing those misses. No measurement tests the barrier or the field."}, "notes": ["The polarisation is the change from the reference, a non-polar structure halfway to the reversed crystal, on the one branch that the Berry phase follows over 7 points of a path from there to the crystal, which are interpolated and not relaxed. It is the charge that this route carries, and one that moves other atoms, or turns whole molecules, can give another size or the opposite sign.", "The reference was relaxed with its symmetry held, and is given with its own axes, origin and order of sites.", "The reference is the top of the path. Another route could be easier.", "The search went on to far references, which take a large shear, or a shift of over 1.2 Å for some atom or 0.56 Å as a root mean square.", "Of four far references that were found, DFT was given only the two that a learned potential, PET-OMat, chose after relaxing each itself. No value here is the potential's.", "References were sought only in the crystal's primitive cell. An antipolar order that needs a larger cell wasn't tried, and could lie far lower, even below the crystal.", "The remaining notes are on the crystal's structure and ground state.", "r²SCAN puts Cu's and Ag's filled d levels too high, so such a compound's gap is typically 0.8 to 1.5 eV too narrow, and can close."], "caution": "The crystal's structure or ground state is in some doubt; see the notes after the results.", "values": {"spontaneous_polarisation_μC_per_cm2": 3.8, "switching_barrier_upper_bound_meV_per_atom": 36.0, "polar_well_depth_upper_bound_meV_per_atom": 36.0, "ideal_switching_field_upper_bound_MV_per_cm": null, "its_components_along_the_axes_μC_per_cm2": {"c": 3.8}, "quanta_between_branches_μC_per_cm2": {"c": 39.5}, "shifts_along_the_polarisation_Å": {"Ag1": -0.05, "Ag2": 0.14, "P": -0.01, "O1": 0.32, "O2": -0.33, "O3": 0.0}, "reference_band_gap_eV": 0.56, "reference_energy_above_the_crystal_meV_per_atom": 36.0, "reference_structure": {"space_group": "P2_1/m", "cell": {"a": 5.631, "b": 5.614, "c": 6.734, "beta": 90.23}, "sites": [["Ag", "2e", 0.0794, 0.25, 0.4533], ["Ag", "2e", 0.1116, 0.25, 0.9038], ["Ag", "2e", 0.6509, 0.25, 0.6733], ["P", "2e", 0.615, 0.25, 0.2111], ["O", "2e", 0.3428, 0.25, 0.1957], ["O", "2e", 0.7292, 0.25, 0.0055], ["O", "4f", 0.3009, 0.5273, 0.6681]]}}, "structure": {"cell": {"a": 6.976, "b": 5.809, "c": 5.454}, "sites": [["Ag", "2a", 0, 0.1972, 0], ["Ag", "4b", 0.2304, 0.615, 0.0356], ["P", "2a", 0, 0.8699, 0.5082], ["O", "2a", 0, 0.1296, 0.5685], ["O", "2a", 0, 0.8379, 0.2267], ["O", "4b", 0.1802, 0.7562, 0.6219]], "relaxed_in": "r²SCAN", "starting_structure": "a calculated one from the Alexandria database"}, "ground_state": {"method": "r²SCAN", "program": "dft", "energy_above_hull_meV_per_atom": 24, "magnetic_order": "none"}, "notes_on_the_results": {"notes": ["The shifts of the crystal's sites run from the reference to the crystal, and are measured from the mean of the O atoms. The largest shift in any direction is 0.95 Å, of O.", "No switching field is given, since the polarisation, as interpolated over 4 even steps, grows only slowly along part of the path, or falls there.", "The path has a gap at every point that was calculated.", "A far one, in space group Pmna, lies 674 meV per atom above the crystal. It gives no polarisation, since it has no gap, or one under 0.15 eV, in r²SCAN (whose gaps are usually too narrow).", "The remaining notes are on the crystal's structure and ground state.", "The crystal lies 24 meV per atom above another structure of this formula, one built by analogy with a form of Ag₃VO₄, in space group C2/c.", "Another structure of this formula, a measured one (COD 1007043) in space group P-43n, lies 12 meV per atom below the crystal."]}, "run_times": {"this_property": ["r²SCAN relaxation, 7 runs (16 atoms): from 7 s (200 k-points, 3 steps) to 32 s (96 k-points, 24 steps) on 16 vCPUs (AMD EPYC), summing to 2.1 min.", "r²SCAN single point, 4 runs (16 atoms): from 10 s (200 k-points) to 17 s (480 k-points) on 16 vCPUs (AMD EPYC), summing to 54 s.", "r²SCAN single point with band energies (16 atoms, 96 k-points, bands at 155 k-points): 16 s on 16 vCPUs (AMD EPYC).", "r²SCAN single point with band energies (16 atoms, 96 k-points, bands at 15 k-points): 24 s on 4 vCPUs (AMD EPYC).", "r²SCAN single point with Berry-phase polarisation, 6 runs (16 atoms, 210 k-points): 14 to 16 s each on 16 vCPUs (AMD EPYC), summing to 87 s.", "r²SCAN single point with Berry-phase polarisation (16 atoms, 210 k-points): 42 s on 4 vCPUs (AMD EPYC).", "The learned potential PET-OMat, screening of polarisation-switching paths (16 atoms, 4 paths): 42 s on 4 vCPUs (AMD EPYC).", "Together these used 82 vCPU-minutes."]}}